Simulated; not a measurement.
{"material": "amorphous SiO₂/largely crystalline HfO₂ with an oxide layer of 75% Gd and 25% Lu", "family": "dipole layers between amorphous silica and largely crystalline hafnia", "design": {"dopant": "Gd", "codopant": "Lu", "share": 25}, "added_cations_1e14_per_cm2": {"Gd": 5.44, "Lu": 1.81}, "method": "Learned potentials made this structure. NEP89 quenched the two films, and PET-MAD relaxed them, and then, with every mass set to 25 u, melted the middle of the stack at 5000 K, held it at 3200 K for 4.5 ps, cooled it to 1400 K in 9 ps and then to 100 K, and relaxed it. r²SCAN in VASP at 420 eV (PAW, Γ point, dipole correction) then relaxed it for up to 12 steps, towards 0.12 eV/Å. Atoms tagged 0 stayed where the potentials put them, and those tagged 2 moved as one body. A threshold shift is the vacuum step of a blank, which is the same stack with a layer of HfO₂, less this stack's. The learned potential is poor for open 4f shells, so it melted Y in place of Gd, and only the DFT relaxation tells the two apart. There Gd is trivalent, with its 4f electrons held in the core, so their levels are left out of the gap. Our DFT code has no PAW file of Eu, Gd or Yb with 4f in the core, so VASP calculated these cells. The undoped ones are our DFT code's.", "check_against_measurements": "This method missed its check: for six elements, differences between mean shifts were 0.32 V off, where 0.25 was allowed and predicting no change gives 0.44. That supports a large change's direction, and not its size. The other quantities are unchecked. Measured with Gd alone, in other stacks: about −0.35 V from a cap of unknown dose, though +0.11 V without the gate's silicon overlayer (Caraveo-Frescas et al., Applied Physics Letters, 2012). No measured shift was compared for Lu.", "limits": "There is no silicon channel, gate metal or fixed charge, and the layer was put at the interface by hand. The potentials have no explicit long-range electrostatics. PET-MAD's energies favour large dipoles more than r²SCAN's do, so it probably exaggerates differences between layers. The slab's free faces can set its gap. The melt's height is fixed by an assumed volume for each oxide, which the added thickness mostly repeats.", "note": "This is one small glass. Its step scatters from glass to glass by 0.6 to 1.2 V, depending on the layer, so only the mean of many is a prediction. A state's shares are of its weight inside VASP's PAW spheres, and another division would give other shares.", "zero_of_the_shifts": "The blank only adds HfO₂ to HfO₂, which should shift nothing, yet its vacuum step lies 0.26 ± 0.05 V from that of the stack with no layer, for an unknown cause. So the zero of these shifts is unsure by about that much, and those from the blank were mostly more negative than the measured ones.", "threshold_shift_of_all_cells_V": {"mean": -0.464, "standard_error": 0.085, "cells": 128, "mean_from_the_stack_with_no_layer": -0.2}, "r2SCAN": {"vacuum_step_hafnia_less_silica_eV": -0.974, "slab_gap_eV": 4.169, "highest_filled_state_shares": {"O": 0.86, "Si": 0.0, "Hf": 0.04, "Lu": 0.05, "Gd": 0.05}, "lowest_empty_state_shares": {"O": 0.15, "Si": 0.0, "Hf": 0.85, "Lu": 0.0, "Gd": 0.0}, "threshold_shift_V": -0.256, "largest_force_left_eV_per_angstrom": 0.461, "dopants": {"Gd": {"effective_coordination_number": 5.26, "oxygen_bond_angstrom": 2.31, "share_of_its_oxygens_on_Si": 0.38, "share_of_its_oxygens_on_Hf": 0.54}, "Lu": {"effective_coordination_number": 5.67, "oxygen_bond_angstrom": 2.233, "share_of_its_oxygens_on_Si": 0.0, "share_of_its_oxygens_on_Hf": 0.9}}, "Si_O_Si_bridges": 45, "oxygens_on_one_Si": 6, "O_O_bonds": 0}, "structure_from_the_learned_potentials": {"cell_angstrom": [10.5, 10.5, 29.0], "elements": "O Si O O Si Si O O O O O Si O Si O Si O O Si O O O O Si Si O Si O Si O Si O O O Si Si O O Si O O O Si O Si O Si Si Si O O O Si Si O O O Si O O O O O O O Si O O O O O O O O O Hf Hf O O O O O O O O Hf O O O O O O O Hf O O O O O O Hf Hf O O O O Hf O Hf Hf O O O Hf Hf O O O O Hf O O O Hf O Hf O O O Hf Hf Hf O Hf O Hf O Hf Hf Hf Hf O O Hf O Lu O O O Gd Gd Lu Gd Gd O O O Gd O O O O O Gd", "tags": "10000011001001100010110110111100101010111001000100110000111000100000101021221112222212211222121221111221111112211112122111212222222222111122111111111111111111111111", "positions_angstrom": [[8.582, 9.334, 9.573], [5.124, 1.172, 6.168], [5.323, 3.706, 8.506], [8.865, 1.651, 5.871], [7.66, 2.62, 6.389], [10.136, 1.412, 6.841], [8.43, 1.064, 12.802], [3.975, 0.438, 10.307], [8.237, 4.099, 6.137], [4.528, 6.225, 8.512], [1.603, 9.157, 13.295], [8.641, 9.618, 7.997], [7.549, 8.554, 5.146], [4.095, 2.375, 13.252], [3.27, 2.926, 11.983], [0.167, 6.698, 8.532], [8.772, 8.165, 7.295], [3.753, 8.69, 8.973], [2.965, 10.046, 9.398], [9.89, 0.076, 7.719], [9.851, 4.233, 10.16], [5.138, 1.242, 12.614], [0.75, 8.021, 7.735], [9.221, 8.301, 10.64], [1.013, 9.777, 11.93], [2.434, 0.303, 8.031], [6.37, 8.079, 11.366], [7.982, 7.697, 11.475], [2.365, 3.7, 10.902], [3.348, 4.467, 9.918], [5.025, 7.752, 8.556], [9.002, 6.321, 5.327], [6.188, 1.686, 10.215], [10.246, 2.674, 7.869], [9.704, 1.616, 12.017], [6.013, 2.256, 8.702], [10.081, 9.073, 11.732], [3.163, 4.462, 7.108], [10.377, 2.813, 9.512], [1.41, 4.746, 11.701], [6.089, 9.695, 11.442], [3.552, 1.296, 5.787], [1.809, 5.321, 6.806], [0.618, 0.819, 12.402], [9.44, 5.14, 6.355], [1.423, 5.681, 8.359], [2.34, 0.419, 6.422], [10.28, 4.561, 11.738], [8.935, 7.883, 5.687], [7.305, 10.165, 7.273], [1.782, 9.72, 10.492], [5.498, 10.477, 18.208], [4.047, 4.688, 8.5], [1.264, 8.144, 6.186], [5.156, 1.198, 7.805], [0.493, 4.634, 6.086], [6.055, 7.766, 9.793], [5.362, 0.593, 11.121], [9.608, 1.641, 10.368], [9.471, 5.82, 7.833], [0.996, 1.225, 6.016], [10.416, 8.448, 5.283], [9.62, 5.756, 12.541], [2.024, 6.709, 5.94], [6.22, 2.295, 5.677], [6.49, 9.203, 6.225], [7.465, 2.416, 7.994], [5.609, 8.139, 7.08], [10.175, 7.176, 9.973], [2.268, 9.375, 5.899], [1.45, 2.708, 9.981], [5.518, 10.246, 5.49], [4.356, 5.088, 23.804], [2.987, 1.714, 19.996], [6.84, 10.337, 22.037], [8.315, 3.337, 23.423], [1.539, 5.011, 17.837], [5.746, 6.84, 18.347], [8.25, 1.621, 19.599], [1.59, 3.334, 22.038], [4.358, 8.586, 23.801], [6.838, 3.338, 22.041], [9.563, 3.346, 21.836], [4.358, 1.587, 23.801], [2.22, 0.392, 16.819], [5.726, 5.088, 22.331], [4.316, 10.339, 21.844], [2.968, 5.361, 16.491], [8.46, 5.247, 19.289], [1.591, 6.834, 22.04], [1.916, 1.582, 23.851], [9.61, 1.589, 23.79], [5.45, 3.07, 17.985], [0.477, 5.084, 22.323], [3.02, 5.145, 19.432], [7.17, 8.588, 23.852], [1.915, 5.082, 23.853], [0.229, 1.598, 20.168], [2.78, 3.099, 17.885], [5.51, 1.685, 20.204], [1.689, 8.888, 17.533], [0.48, 8.583, 22.32], [4.312, 6.839, 21.845], [5.497, 4.968, 20.122], [5.294, 8.656, 20.171], [10.237, 1.858, 15.387], [9.425, 3.376, 19.61], [7.177, 1.216, 15.93], [6.609, 8.725, 18.391], [0.481, 1.583, 22.32], [7.171, 1.586, 23.851], [0.181, 10.366, 18.221], [0.252, 3.246, 18.055], [9.407, 10.246, 19.661], [4.135, 3.326, 19.633], [1.916, 8.585, 23.851], [0.153, 9.225, 15.879], [6.84, 6.837, 22.041], [1.593, 10.335, 22.035], [1.605, 1.401, 18.522], [8.062, 10.207, 17.939], [5.623, 5.237, 16.228], [9.609, 5.089, 23.797], [4.259, 0.032, 19.814], [9.611, 8.586, 23.792], [8.316, 6.835, 23.424], [4.311, 3.342, 21.846], [9.563, 6.838, 21.836], [7.169, 5.087, 23.854], [3.061, 3.333, 23.43], [8.317, 10.336, 23.421], [5.728, 1.586, 22.329], [9.566, 10.338, 21.836], [3.063, 10.333, 23.427], [0.294, 5.091, 16.107], [9.566, 3.538, 16.091], [3.329, 7.673, 18.266], [9.792, 6.828, 19.702], [3.062, 6.833, 23.43], [5.729, 8.588, 22.329], [6.953, 1.509, 17.994], [8.288, 8.259, 19.446], [0.311, 5.013, 20.158], [4.277, 6.709, 19.74], [2.495, 8.05, 15.843], [6.674, 4.909, 18.097], [2.524, 9.969, 19.106], [8.184, 4.132, 14.727], [9.958, 3.151, 12.51], [4.175, 3.601, 16.11], [1.38, 0.536, 14.866], [4.387, 7.028, 16.451], [7.178, 2.304, 14.077], [0.628, 7.515, 14.684], [5.896, 7.206, 12.613], [0.18, 8.623, 20.274], [8.884, 7.747, 14.593], [7.786, 6.285, 13.59], [6.607, 8.414, 16.436], [8.164, 3.276, 17.63], [0.638, 6.948, 18.142], [3.119, 1.928, 14.448], [5.169, 3.342, 14.001], [8.399, 9.598, 15.775]]}, "structure_after_r2SCAN": {"cell_angstrom": [10.5, 10.5, 29.0], "elements": "O Si O O Si Si O O O O O Si O Si O Si O O Si O O O O Si Si O Si O Si O Si O O O Si Si O O Si O O O Si O Si O Si Si Si O O O Si Si O O O Si O O O O O O O Si O O O O O O O O O Hf Hf O O O O O O O O Hf O O O O O O O Hf O O O O O O Hf Hf O O O O Hf O Hf Hf O O O Hf Hf O O O O Hf O O O Hf O Hf O O O Hf Hf Hf O Hf O Hf O Hf Hf Hf Hf O O Hf O Lu O O O Gd Gd Lu Gd Gd O O O Gd O O O O O Gd", "tags": "10000011001001100010110110111100101010111001000100110000111000100000101021221112222212211222121221111221111112211112122111212222222222111122111111111111111111111111", "positions_angstrom": [[8.596, 9.333, 9.571], [5.124, 1.172, 6.168], [5.323, 3.706, 8.506], [8.865, 1.651, 5.871], [7.66, 2.62, 6.389], [10.136, 1.412, 6.841], [8.55, 0.887, 12.886], [3.961, 0.425, 10.316], [8.237, 4.099, 6.137], [4.528, 6.225, 8.512], [1.808, 9.304, 13.066], [8.641, 9.618, 7.997], [7.549, 8.554, 5.146], [4.264, 2.632, 13.018], [3.286, 2.841, 11.757], [0.167, 6.698, 8.532], [8.772, 8.165, 7.295], [3.753, 8.69, 8.973], [2.974, 10.048, 9.368], [9.89, 0.076, 7.719], [9.787, 4.208, 10.084], [5.166, 1.317, 12.587], [0.75, 8.021, 7.735], [9.219, 8.304, 10.658], [1.057, 9.824, 11.788], [2.434, 0.303, 8.031], [6.348, 8.168, 11.35], [7.952, 7.783, 11.5], [2.283, 3.679, 10.825], [3.239, 4.516, 9.865], [5.025, 7.752, 8.556], [9.002, 6.321, 5.327], [6.182, 1.734, 10.218], [10.246, 2.674, 7.869], [9.675, 1.546, 11.948], [6.013, 2.256, 8.702], [10.124, 9.092, 11.713], [3.163, 4.462, 7.108], [10.319, 2.784, 9.488], [1.279, 4.585, 11.734], [6.149, 9.788, 11.378], [3.552, 1.296, 5.787], [1.809, 5.321, 6.806], [0.668, 0.9, 12.212], [9.44, 5.14, 6.355], [1.423, 5.681, 8.359], [2.34, 0.419, 6.422], [10.126, 4.564, 11.671], [8.935, 7.883, 5.687], [7.305, 10.165, 7.273], [1.71, 9.726, 10.323], [5.72, 11.043, 17.611], [4.047, 4.688, 8.5], [1.264, 8.144, 6.186], [5.156, 1.198, 7.805], [0.493, 4.634, 6.086], [6.058, 7.795, 9.786], [5.348, 0.639, 11.113], [9.521, 1.601, 10.312], [9.471, 5.82, 7.833], [0.996, 1.225, 6.016], [10.416, 8.448, 5.283], [9.436, 5.772, 12.384], [2.024, 6.709, 5.94], [6.22, 2.295, 5.677], [6.49, 9.203, 6.225], [7.465, 2.416, 7.994], [5.609, 8.139, 7.08], [10.154, 7.175, 9.967], [2.268, 9.375, 5.899], [1.392, 2.666, 9.919], [5.518, 10.246, 5.49], [4.641, 5.69, 23.169], [3.329, 2.329, 19.398], [7.125, 10.939, 21.402], [8.6, 3.94, 22.789], [1.813, 5.536, 17.367], [6.003, 7.422, 17.704], [8.537, 2.136, 19.122], [1.875, 3.936, 21.403], [4.643, 9.188, 23.166], [7.122, 3.94, 21.406], [9.848, 3.948, 21.201], [4.643, 2.189, 23.166], [2.53, 0.9, 16.465], [6.01, 5.69, 21.696], [4.601, 10.941, 21.209], [3.244, 6.067, 16.007], [8.736, 5.845, 18.685], [1.876, 7.436, 21.405], [2.201, 2.184, 23.216], [9.895, 2.192, 23.155], [5.727, 3.783, 17.376], [0.762, 5.687, 21.688], [3.326, 5.749, 18.876], [7.455, 9.191, 23.217], [2.2, 5.684, 23.218], [0.527, 2.261, 19.617], [3.043, 3.736, 17.329], [5.836, 2.283, 19.53], [1.908, 9.478, 17.204], [0.765, 9.185, 21.686], [4.597, 7.442, 21.211], [5.818, 5.572, 19.511], [5.615, 9.243, 19.56], [10.502, 2.251, 14.935], [9.68, 3.904, 19.056], [7.266, 1.886, 15.522], [6.849, 9.328, 17.745], [0.766, 2.186, 21.685], [7.456, 2.188, 23.216], [0.422, 11.049, 17.715], [0.538, 3.764, 17.526], [9.608, 10.787, 19.059], [4.439, 3.96, 19.028], [2.201, 9.188, 23.217], [0.305, 9.741, 15.545], [7.124, 7.439, 21.407], [1.878, 10.937, 21.4], [1.875, 2.015, 18.023], [8.271, 10.817, 17.376], [6.02, 5.99, 15.485], [9.894, 5.692, 23.162], [4.51, 0.612, 19.204], [9.896, 9.188, 23.157], [8.601, 7.438, 22.79], [4.596, 3.945, 21.211], [9.848, 7.44, 21.201], [7.454, 5.689, 23.219], [3.346, 3.935, 22.795], [8.602, 10.938, 22.787], [6.013, 2.189, 21.695], [9.851, 10.94, 21.201], [3.348, 10.936, 22.792], [0.604, 5.504, 15.594], [9.885, 3.921, 15.68], [3.586, 8.309, 17.794], [10.039, 7.398, 19.065], [3.347, 7.435, 22.795], [6.014, 9.19, 21.694], [7.152, 2.1, 17.566], [8.563, 8.815, 18.772], [0.625, 5.616, 19.491], [4.598, 7.304, 19.147], [2.745, 8.815, 15.476], [7.006, 5.536, 17.44], [2.72, 10.555, 18.743], [8.324, 4.537, 14.586], [9.631, 3.132, 12.398], [4.43, 4.291, 15.534], [1.695, 0.801, 14.523], [4.603, 7.767, 15.873], [7.421, 2.787, 13.637], [0.761, 7.761, 14.687], [5.787, 7.423, 12.636], [0.474, 9.176, 19.605], [9.038, 8.043, 14.485], [7.681, 6.561, 13.728], [6.721, 9.049, 15.808], [8.462, 3.781, 17.238], [0.85, 7.492, 17.441], [3.382, 2.453, 14.332], [5.373, 3.753, 13.401], [8.628, 10.201, 15.085]]}, "run_times": ["melt and quench of 2 cells with the learned potential PET-MAD, 64 runs (164 atoms): 1,991 to 5,593 s each on 4 vCPUs (AMD EPYC, Intel Xeon).", "r²SCAN relaxation in VASP, 128 runs (164 atoms): 2,190 to 6,919 s each on 16 vCPUs (AMD EPYC, Intel Xeon).", "a step, with no result as it stopped with an error, 8 runs: 3,705 to 4,633 s each on 16 vCPUs (AMD EPYC, Intel Xeon)."]}